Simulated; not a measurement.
{"formula": "C15H12MoN2O6", "space_group": "P-1", "property": "spin–orbit splittings at the band edges", "method": {"name": "r²SCAN with spin–orbit coupling", "program": "dft", "known_error": "In our tests on 11 semiconductors with no atom heavier than tellurium, r²SCAN's split-off energies were typically 5% under the measured ones (in Carrier and Wei, arXiv:cond-mat/0403409), while its gaps are usually too narrow, and its spin splittings have had only one test against measurement (Sakano et al., arXiv:1205.3005)."}, "notes": ["The bands, and so the gap, were made self-consistent with spin–orbit coupling, with no atom moved.", "The crystal has an inversion, which with time reversal keeps every level twofold, so no band's spins are split.", "Coordinates of k are in the reciprocal axes of the conventional cell."], "caution": "The crystal's structure or ground state is in some doubt; see the notes after the results.", "values": {"r²SCAN_gap_without_the_coupling_eV": 1.29, "r²SCAN_gap_with_the_coupling_eV": 1.29, "valence_top_at": "zone-boundary point k = (0, 0.5, 0.5)", "conduction_bottom_at": "near k = (0.5, 0.17, 0.5)", "valence_spin_splitting_meV": 0, "valence_spin_splitting_coefficient_α_eV_Å": 0, "conduction_spin_splitting_meV": 0, "conduction_spin_splitting_coefficient_α_eV_Å": 0}, "structure": {"cell": {"a": 9.09, "b": 9.734, "c": 10.238, "alpha": 63.86, "beta": 64.25, "gamma": 89.76}, "sites": [["N", "2i", 0.1767, 0.096, 0.4777], ["N", "2i", 0.2194, 0.2116, 0.3204], ["H", "2i", -0.0151, 0.1966, 0.5578], ["H", "2i", 0.0213, 0.379, 0.7034], ["H", "2i", 0.0604, 0.4725, 0.2482], ["H", "2i", 0.1434, 0.502, 0.7247], ["H", "2i", 0.2158, 0.2739, 0.758], ["H", "2i", 0.2257, 0.8921, 0.1744], ["H", "2i", 0.2292, 0.4306, 0.0635], ["H", "2i", 0.2426, 0.6167, 0.3342], ["H", "2i", 0.3492, 0.0642, 0.8674], ["H", "2i", 0.3523, 0.6154, 0.766], ["H", "2i", 0.3614, 0.7957, 0.0289], ["H", "2i", 0.4123, 0.2977, 0.4881], ["Mo", "2i", 0.3366, 0.9252, 0.4985], ["C", "2i", 0.0203, 0.003, 0.2314], ["C", "2i", 0.0161, 0.2228, -0.003], ["C", "2i", 0.0162, 0.4421, 0.7707], ["C", "2i", 0.0472, 0.1028, 0.5961], ["C", "2i", 0.0555, 0.8764, 0.8305], ["C", "2i", 0.1604, 0.1981, 0.8907], ["C", "2i", 0.1674, 0.9828, 0.1218], ["C", "2i", 0.236, 0.0792, 0.9529], ["C", "2i", 0.3451, 0.4203, 0.9773], ["C", "2i", 0.3556, 0.1987, 0.2131], ["C", "2i", 0.3578, 0.6083, 0.2447], ["C", "2i", 0.4135, 0.5232, 0.8096], ["C", "2i", 0.4251, 0.7084, 0.0764], ["C", "2i", 0.4252, 0.3039, 0.0369], ["C", "2i", 0.4366, 0.4898, 0.3029], ["O", "2i", 0.0624, 0.6633, 0.0545], ["O", "2i", 0.1953, 0.8551, 0.7284], ["O", "2i", 0.2437, 0.7882, 0.4814], ["O", "2i", 0.3626, 0.39, 0.4673], ["O", "2i", 0.4344, 0.0881, 0.2638], ["O", "2i", 0.4715, 0.1237, 0.5117]], "relaxed_in": "r²SCAN+rVV10", "starting_structure": "a measured one from the Crystallography Open Database"}, "ground_state": {"method": "r²SCAN+rVV10", "program": "dft", "energy_above_hull_meV_per_atom": 258, "magnetic_order": "none"}, "notes_on_the_results": {"notes": ["Without the coupling, neither edge is a threefold level that lies clear of the other bands, so no split-off energy is given.", "The remaining notes are on the crystal's structure and ground state.", "In our tests on crystals of molecules, so narrow a gap in r²SCAN+rVV10 was typically 25 to 40% narrower than HSE06's."]}, "run_times": {"this_property": ["r²SCAN single point, 2 runs (72 atoms): 21 s (3×3×3 k-mesh) and 51 s (4×4×4 k-mesh) on 16 vCPUs (Intel Xeon).", "r²SCAN single point with band energies, 2 runs (72 atoms, 3×3×3 k-mesh): 25 s (bands at 68 k-points) and 44 s (bands at 30 k-points) on 16 vCPUs.", "r²SCAN+SOC single point with band energies (72 atoms, 3×3×3 k-mesh, with a search for the band edges over many further k-points): 59 s on 16 vCPUs (Intel Xeon).", "Together these used 53 vCPU-minutes."]}}